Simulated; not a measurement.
{"formula": "LaZnSbS", "space_group": "R-3m", "property": "band gap", "method": {"name": "HSE06, without phonons or spin–orbit coupling, but for the values that name the coupling", "program": "dft"}, "notes": ["HSE06's band edges were sought on its k-mesh, at points where the ground state's bands lie at or near their edges, and where its own levels pointed to a narrower gap. So a place that symmetry doesn't fix is usually taken from those bands, and is only rough.", "The change that spin–orbit coupling makes to the gap is from HSE06 made self-consistent with it.", "The gap with the coupling is the one to compare with measurement.", "In our tests on 16 gaps under 4 eV, HSE06 with the coupling was 0.2 eV narrower than measured on average, and it can be 1 eV narrower in an ionic crystal.", "Coordinates of k are in the reciprocal axes of the conventional cell."], "caution": "Some of these results are doubtful; see the notes after them.", "values": {"band_gap_eV": 0.34, "gap_type": "indirect, but nearly direct", "valence_top_at": "near k = (0, 0.02, 0.83)", "conduction_bottom_at": "zone-boundary point k = (0, 0, 1.5)", "least_direct_gap_eV": 0.35, "least_direct_gap_at": "zone-boundary point k = (0, 0, 1.5)", "band_gap_with_spin_orbit_eV": 0.12, "gap_type_with_spin_orbit": "direct, or nearly so", "least_direct_gap_with_spin_orbit_eV": 0.12}, "structure": {"cell": {"a": 4.583, "c": 35.09}, "sites": [["La", "6c", 0, 0, 0.1125], ["Zn", "6c", 0, 0, 0.304], ["Sb", "6c", 0, 0, 0.383], ["S", "6c", 0, 0, 0.1965]], "relaxed_in": "r²SCAN+rVV10", "starting_structure": "a calculated one from the Alexandria database"}, "ground_state": {"method": "r²SCAN+rVV10", "program": "dft", "energy_above_hull_meV_per_atom": 66, "band_gap_eV": 0.0, "band_gap_with_spin_orbit_eV": 0.0, "magnetic_order": "none"}, "notes_on_the_results": {"notes": ["At their nearest, the two edges' k-points lie 0.12 Å⁻¹ apart.", "In so narrow a gap the coupling may have inverted the bands, which this calculation doesn't check.", "The remaining notes are on the crystal's structure and ground state.", "The ground state's bands, in r²SCAN+rVV10, touch or overlap only slightly, and that functional can close a real gap."], "on_the_method": {"known_error": "In our tests on 27 semiconductors to which it gave under 1 eV, HSE06 missed the measured gap by 0.2 eV on average."}}, "run_times": {"this_property": ["HSE06 single point with band energies, 5 runs (8 atoms, 100 k-points): from 28 s (bands at 3 k-points) to 38 s (bands at 6 k-points) on 16 vCPUs (AMD EPYC), summing to 2.7 min.", "HSE06+SOC single point with band energies, 6 runs (8 atoms, 100 k-points): from 2.1 min (bands at 2 k-points) to 2.3 min (bands at 6 k-points) on 32 vCPUs (AMD EPYC), summing to 13 min.", "Together these used 7.9 vCPU-hours."]}}